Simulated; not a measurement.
{"formula": "K2Li4BiSb", "space_group": "Pmm2", "property": "effective masses", "method": {"name": "r²SCAN+rVV10 without spin–orbit coupling or phonons, as the bare bands' conductivity masses, averaged over each edge's carriers at 300 K", "program": "The DFT code and BoltzTraP2 26.3.1", "known_error": "Without spin–orbit coupling, masses in compounds of Tl, Pb, Bi, Po or At can be far off, and in our tests on two lead chalcogenides were about four times the measured ones or more."}, "notes": ["A carrier's mass is the harmonic mean over directions.", "The distance to the next band is the least at one k-point, among the states within 0.1 eV of the edge.", "Spin–orbit coupling on its heavy atoms can change the masses markedly.", "The remaining notes are on the crystal's structure and ground state.", "Without spin–orbit coupling, the gap in r²SCAN+rVV10 of a compound of Pb, Bi or Po can be far wider than the real one, as it is in PbTe and Bi₂Te₃.", "With spin–orbit coupling a gap in r²SCAN+rVV10 is usually too narrow, so it needn't be nearer the real one than the gap without."], "values": {"electron_mass_mₑ": 0.24, "electron_masses_by_direction_mₑ": {"along b": 0.19, "along a": 0.27, "along c": 0.29}, "electron_density_of_states_mass_mₑ": 0.23, "effective_density_of_conduction_states_at_300_K_per_cm3": 2.8e+18, "conduction_bottom_at": "Γ", "distance_to_the_next_conduction_band_eV": 0.61, "hole_mass_mₑ": 0.4, "hole_masses_by_direction_mₑ": {"along a": 0.16, "along b": 0.8, "along c": 6.5}, "hole_density_of_states_mass_mₑ": 0.82, "effective_density_of_valence_states_at_300_K_per_cm3": 1.9e+19, "valence_top_at": "Γ", "distance_to_the_next_valence_band_eV": 0.48}, "structure": {"cell": {"a": 4.803, "b": 7.114, "c": 6.492}, "sites": [["K", "1a", 0, 0, 0], ["K", "1d", 0.5, 0.5, 0.2232], ["Li", "2g", 0, 0.1961, 0.5026], ["Li", "2h", 0.5, 0.298, 0.7111], ["Bi", "1b", 0, 0.5, 0.7911], ["Sb", "1c", 0.5, 0, 0.4322]], "relaxed_in": "r²SCAN+rVV10", "starting_structure": "a calculated one from the Open Quantum Materials Database"}, "ground_state": {"method": "r²SCAN+rVV10", "program": "dft", "energy_above_hull_meV_per_atom": 1, "magnetic_order": "none"}, "run_times": {"this_property": ["r²SCAN+rVV10 single point with band energies (8 atoms, 48 k-points, bands at 54 k-points): 17 s on 4 vCPUs (Intel Xeon).", "r²SCAN+rVV10 single point with band energies, 5 runs (8 atoms, 48 k-points): from 6 s (bands at 133 k-points) to 14 s (bands at 320 k-points) on 16 vCPUs, summing to 48 s.", "BoltzTraP2, band interpolation and Boltzmann transport (8 atoms, 3 bands, 668 irreducible k-points): 16 s on 4 vCPUs (AMD EPYC).", "Together these used 15 vCPU-minutes."]}}